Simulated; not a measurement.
{"formula": "Pd6Ag3Sb", "space_group": "P2_1/m", "property": "band gap", "method": {"name": "HSE06, without phonons or spin–orbit coupling, but for the values that name the coupling", "program": "dft", "known_error": "In our tests HSE06 closed several narrow gaps, of up to 0.3 eV, and an optical one of 0.75 eV. A zero can also be false where the real crystal has a lower symmetry."}, "values": {"band_gap_eV": 0.0, "band_gap_with_spin_orbit_eV": 0.0}, "structure": {"cell": {"a": 8.746, "b": 4.099, "c": 9.103, "beta": 94.63}, "sites": [["Pd", "2e", 0.0454, 0.25, 0.402], ["Pd", "2e", 0.2586, 0.25, 0.0044], ["Pd", "2e", 0.3368, 0.25, 0.3128], ["Pd", "2e", 0.4544, 0.25, 0.5973], ["Pd", "2e", 0.6252, 0.25, 0.177], ["Pd", "2e", 0.8634, 0.25, 0.7932], ["Ag", "2e", 0.1605, 0.25, 0.7026], ["Ag", "2e", 0.7506, 0.25, 0.4914], ["Ag", "2e", 0.945, 0.25, 0.0995], ["Sb", "2e", 0.5812, 0.25, 0.8649]], "relaxed_in": "r²SCAN", "starting_structure": "a calculated one from the Alexandria database"}, "ground_state": {"method": "r²SCAN", "program": "dft", "energy_above_hull_meV_per_atom": 18, "band_gap_eV": 0.0, "band_gap_with_spin_orbit_eV": 0.0, "magnetic_order": "none"}, "notes_on_the_results": {"notes": ["When HSE06 is made self-consistent with spin–orbit coupling, there is still no gap."]}, "run_times": {"this_property": ["HSE06 single point with band energies (20 atoms, 48 k-points, bands at 14 k-points): 85 s on 16 vCPUs (Intel Xeon).", "r²SCAN+SOC single point with band energies (20 atoms, 90 k-points, with a search for the band edges over many further k-points): 5.2 min on 16 vCPUs (Intel Xeon).", "HSE06+SOC single point with band energies (20 atoms, 48 k-points, bands at 5 k-points): 26 min on 8 vCPUs (Intel Xeon).", "Together these used 5.2 vCPU-hours."]}}